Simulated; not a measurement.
{"film": "amorphous In–Ga–Zn oxide (In:Ga:Zn = 5:1:6)", "defect": "one Cl in place of an O", "series": "Cl atoms in place of O in amorphous In–Ga–Zn oxide (In:Ga:Zn = 5:1:6), from site to site", "method": "Plane-wave PAW DFT in our DFT code, at the one k-point (¼, ¼, ¼) and at the film's own fixed lattice. r²SCAN found the structures, with the middle of a smooth cutoff at 330 eV in the searches and then at 540 eV. HSE06, DD-PBE0 and HISS are single points at those structures, at 510 eV. DD-PBE0 has 1/ε∞ = 0.256 of exact exchange, by the film's calculated ε∞, and HISS is a double range-separated hybrid. An even number of electrons was relaxed without spin, and then tested for a lower magnetic state in r²SCAN, but not in the hybrids. \"HSE06, relaxed\" is no single point, but has each structure converged again in HSE06. At each charge DFT relaxed starting structures about the site. Where a first round of those gave a form of the wanted sort, with an even number of electrons, a learned potential proposed more. The lowest form of that sort was taken, which needn't be the lowest in the cell. Where hops were searched, it then settled, step by step, into any lower minimum that it reaches with its charge kept, either over less than 0.2 eV or, if that minimum is no hop away, by a way no higher than its lowest hop. The film wasn't annealed about it. At +1 it's the ion Cl⁻ at the chosen O's site, or within 2.5 Å of it. At −1, r²SCAN searched for a form that traps two further electrons on metals, of which one lies within 4.2 Å of that site or of the ion. Where there is none, or the level (+1/−1) lies over the conduction edge, it's a shallow donor as far as this search shows, and any such trap is at most metastable. Its starts had the ion at or beside its site, so that form and level are for an ion that has had no time to diffuse away. Parting into a neutral vacancy and a distant ion is often lower, and is estimated apart, where both were calculated. That adds the vacancy's formation energy to that of the added ion that is its cell's lowest in r²SCAN, with no interaction or barrier. Charge 0 wasn't searched, since all three traps of one electron that we tested gave it to the band in a larger cell. A formation energy has the Fermi level at the same method's conduction edge, counts Cl from ½Cl₂ and O from ½O₂ at rest, and has Kumagai and Oba's correction for a charge's images. A level (q/q′) is the Fermi level at which those charges' lowest forms tie. Unless they say otherwise, levels are counted from the same method's conduction edge in the perfect cell, with its atoms at rest, so a positive one is in the band. The valence edge is that cell's highest filled level, and a level under it means that the holes would rather be in the band. Two charges' forms may lie at different places, and what is calculated from both then includes the energy of that move. The edges are from a 2×2×2 mesh through Γ. Electrons that spread over more than a quarter of the atoms are the band's, and give no value. Atoms' charges and spins, lengths and harmonic wavenumbers are r²SCAN's, the last with all but the defect's own atoms held. A free energy adds the ideal gases, those atoms' modes and an O₂'s spin states, less the chosen O's three modes for each O of the film that those atoms include or replace, and no other change in the film's vibrations or edges. To see whether the glass itself had relaxed, each of r²SCAN's forms was undone and relaxed, which can miss a gain. A form one hop away wasn't, and may include one. It's the end of a hop that was recorded, and others may end lower. In, Ga and Zn count as bonded to O, F or N within 2.65, 2.35 and 2.5 Å, and to Cl within 0.35 more. Two anions are bonded within 2.1 Å, or 2.3 with Cl. A metal's count of O leaves out an added O₂. Its bond to O is broken or made if it passes that length by 0.15 Å on both sides. Coordinates are in Å from the middle of the defect's anions, or from the O that has most of a lone hole, as are a form's distances to the chosen site and to other forms. The film's change leaves out any atom that is added or taken out, with its bonds.", "film's_making": "The film is modelled by 7 cubic, periodic and stoichiometric cells of 162 atoms, with no surface and no hydrogen of their own. A learned potential cooled each from a melt, at 10 K/ps from 1,900 to 700 K, at no pressure. 1 more of this film's cells was dropped for beginning to crystallise. r²SCAN relaxed the cells to zero pressure, though a cube keeps a shear stress of about 1 GPa, and aged them: it put a vacancy (neutral, and +2) or a proton at each O, or a hydride beside each metal atom, relaxed, undid that and relaxed again, and kept any form that was over 0.04 eV lower with no O–O or metal–metal bond. A wider search can still find lower ones. A sputtered or ALD film isn't made so, and its structure may differ.", "known_errors": "At 30 sites of ten such defects in three compositions, r²SCAN's search was repeated with up to twice the starts and other random shakes. Of their 55 forms, 51 kept their energy within 0.05 eV. The other four differed by 0.3 to 0.5 eV (20 to 35% of r²SCAN's mean gap), two each way, so a search can miss a lower form. The two that fell were among the five traps beside F or Cl, so the level (+1/−1) may well be too high, there by 0.15 eV. In cells four times as large, relaxed again in r²SCAN at the lower cutoff and with no new search, 55 formation energies moved by 0.13 eV, and 39 levels by 0.12 (root mean squares; both about 9% of that gap). Those of charged added O, of two holes and of two trapped electrons moved by up to 0.5. At the same structures, 16 r²SCAN levels differed in VASP by 0.04 eV, and 47 formation energies by 0.08 (root mean squares; 3 and 6% of that gap). At 15 sites this defect's formation energy at +1 was higher there, by 0.13 eV (9%) on average, for a reason that we haven't traced. From each method's conduction edge, 27 two-electron levels of added O, and of N, F or Cl in an O's place, lay on average 0.60 eV higher in r²SCAN than in the RPA with G₀W₀'s edge, and 0.42 higher in HSE06 (20 and 14% of G₀W₀'s gap). DD-PBE0's and HISS's differed from the RPA's by 2 and 4% of it (root mean squares).", "lab_check": "No energy or level of this defect in an amorphous film was compared with a measurement, so those and their trends with composition are unchecked. In crystals, the enthalpies of making ZnCl₂, GaCl₃ and InCl₃ from their metals' oxides and Cl₂, with O₂ given off, were compared with measured ones, at 298 K and with r²SCAN's harmonic modes. HSE06's were 0.06 eV off for each Cl (a root mean square; 25% of these small enthalpies), within our bar of 0.2 eV, r²SCAN's 28%, DD-PBE0's 24% and HISS's 9%. HSE06's changes between metals were off by 12% of the measured changes, within our bar of 50%. None has dispersion, which would lower these open crystals, so errors may cancel there. HSE06's gap of amorphous InGaZnO₄ is 21% under measured ones, and DD-PBE0's and HISS's are 8 to 9% over.", "cell": {"atoms": "In30 Ga6 Zn36 O90", "side_Å": 12.78, "film's_density_g/cm³": 6.14}, "site": "cell 3, site 73 (GaZn3), an O that was chosen at random, apart from its cell's others", "that_O_in_the_perfect_film": {"its_metals_(and_how_many_O_each_has)": "Ga at 1.87 Å (4 O), Zn at 2.02 Å (4 O), Zn at 2.10 Å (4 O), Zn at 2.14 Å (4 O)", "Bader_charge_e": -1.31, "electron's_potential_energy_over_the_mean_at_O_eV": 0.05, "atoms_within_3.5_Å_of_it_xyz": "O 0.00 0.00 0.00; Ga 1.64 -0.62 -0.66; Zn 0.13 1.95 -0.51; Zn -0.73 -1.97 0.01; Zn -1.07 0.55 1.77; O -1.19 2.26 0.86; O 1.02 -2.39 -0.76; O 2.86 -0.18 0.72; O -2.24 -1.77 -1.19; O 1.94 2.51 -0.30; O -3.07 0.40 1.40; O -0.36 -0.62 -3.34; O -1.58 -2.61 1.60"}, "cell's_gap_eV": {"r²SCAN": 0.97, "HSE06": 2.08, "DD-PBE0": 2.82, "HISS": 2.95, "HSE06, relaxed": 2.13}, "calculated_static_permittivity_in_the_correction": 13.6, "charges": [{"charge": "+1", "starting_structures": "26", "it_is": "a chloride ion", "its_anions": [{"atom": "Cl", "its_metals_(and_how_many_O_each_has)": "Zn at 2.38 Å (3 O), Zn at 2.44 Å (3 O), Zn at 2.44 Å (4 O)", "Bader_charge_e": -0.65}], "from_the_chosen_site_Å": 0.95, "film's_change": {"furthest_move": "O by 2.12 Å", "move_over_0.5_Å": "19 O, 1 Ga, 4 Zn and 4 In", "bonds_broken": "7 In–O and 4 Zn–O", "bonds_made": "10 In–O, 1 Ga–O and 4 Zn–O"}, "atoms_within_3.5_Å_xyz": "Cl 0.00 0.00 0.00; Zn -0.74 -2.17 -0.63; Zn -0.12 1.83 -1.61; Zn -1.67 0.78 1.61; O -0.54 -0.23 2.90; O 1.80 1.61 1.77; O 2.93 -0.22 -0.65; O -1.96 1.41 -1.90; O 0.84 -2.45 -1.71; O 1.59 2.54 -1.39; O -1.69 -2.67 0.96; O -3.27 0.36 0.52; In 1.72 -0.10 2.86; Ga 2.34 -1.46 -1.90; O -2.13 -1.92 -1.96", "its_own_atoms'_wavenumbers_cm⁻¹": [227, 211, 186], "formation_energy_eV": {"r²SCAN": 0.22, "HSE06": 0.64, "DD-PBE0": 0.95, "HISS": 1.11, "HSE06, relaxed": 0.67}, "of_which_the_images'_correction_in_r²SCAN_eV": 0.05, "to_add_for_a_free_energy_eV": {"against": "1 bar of Cl₂ and 0.2 bar of O₂"}}, {"charge": "−1", "starting_structures": "54, of which 33 shared their charge with a band, or had no bond to hold it", "it_is": "a chloride ion, with two electrons trapped near it", "its_anions": [{"atom": "Cl", "its_metals_(and_how_many_O_each_has)": "Zn at 2.34 Å (3 O), Zn at 2.40 Å (4 O), In at 2.84 Å (5 O)", "Bader_charge_e": -0.68}], "trapped_electrons": {"of_the_highest_filled_level": "Ga with 3 O has 20% (and gains 0.63 e), Zn with 3 O has 18% (and gains 0.40 e)", "closest_of_those_metals": "Ga–Zn at 2.52 Å, against 2.98 in the perfect film"}, "from_the_chosen_site_Å": 1.57, "film's_change": {"furthest_move": "O by 1.00 Å", "move_over_0.5_Å": "5 O, 1 Zn, 1 In and 1 Ga", "bonds_broken": "3 In–O", "bonds_made": "2 In–O and 2 Zn–O"}, "atoms_within_3.5_Å_xyz": "Cl 0.00 0.00 0.00; Zn -1.63 1.51 0.74; Zn -0.98 -1.82 -1.21; O 2.55 0.68 -1.01; In -1.13 -1.56 2.09; Ga 1.28 0.23 -2.53; O -1.27 0.71 2.47; O 0.72 -1.59 -2.31; O -2.18 -1.98 0.39; Zn -0.07 2.29 -2.00; O 0.85 -1.25 2.65; In 0.87 0.86 2.80; O 1.40 2.35 1.49; O -1.36 2.84 -0.65; Zn 3.16 -0.78 0.10", "its_own_atoms'_wavenumbers_cm⁻¹": [276, 222, 160], "trapped_electrons'_Kohn–Sham_level_from_the_conduction_edge_eV": {"r²SCAN": -0.01, "HSE06": -0.5, "DD-PBE0": -1.17, "HISS": -0.92, "HSE06, relaxed": -0.55}, "formation_energy_eV": {"r²SCAN": 2.65, "HSE06": 2.78, "DD-PBE0": 2.46, "HISS": 2.84, "HSE06, relaxed": 2.74}, "of_which_the_images'_correction_in_r²SCAN_eV": 0.06, "to_add_for_a_free_energy_eV": {"against": "1 bar of Cl₂ and 0.2 bar of O₂"}}], "between_the_charges'_forms_in_r²SCAN_Å": {"+1 and −1": 0.9}, "levels_from_the_conduction_edge_eV": {"(+1/−1)": {"r²SCAN": 1.21, "HSE06": 1.07, "DD-PBE0": 0.75, "HISS": 0.86, "HSE06, relaxed": 1.03}}, "stablest_of_these_charges_at_the_conduction_edge,_before_any_hop": {"r²SCAN": "+1", "HSE06": "+1", "DD-PBE0": "+1", "HISS": "+1", "HSE06, relaxed": "+1"}, "those_methods_agree_on_it": true, "notes": ["At charge +1, this is the form into which it settled while its hops were searched, 0.51 eV under the first search's lowest in r²SCAN. ", "At charge +1, the film doesn't go back once the defect is undone, but in r²SCAN stays 0.42 eV over where it began.", "At charge −1, in r²SCAN, the highest filled level lies over the conduction edge or within 0.3 eV of it, so in a larger cell the band may take its electrons.", "In r²SCAN, HSE06, DD-PBE0, HISS and relaxed HSE06 it's a shallow donor here, unless the ion can leave its site behind, and this form at −1 is at most metastable."], "note_on_the_runs": "A run of rough relaxations has up to four, with the time of all and the steps of the longest.", "run_times": ["rough r²SCAN relaxations of a search, in our DFT code, 45 runs (162 atoms): 97 to 1,947 s each on 4 vCPUs (AMD EPYC, Intel Xeon).", "relaxations with a learned potential, and not DFT (162 atoms): 5 s on one shared H100.", "r²SCAN relaxation and single point, in our DFT code, 6 runs (162 atoms): 147 to 499 s each on 8 vCPUs (AMD EPYC, Intel Xeon).", "single points in HSE06, DD-PBE0, HISS, with the search for lower states, in our DFT code, 3 runs (162 atoms): 42 to 61 s each on one H100.", "HSE06 relaxation and single point, in our DFT code, 3 runs (162 atoms): 23 to 30 s each on one H100.", "r²SCAN force constants by finite differences, in our DFT code, 4 runs (162 atoms): 215 to 401 s each on 8 vCPUs (AMD EPYC, Intel Xeon).", "the molecule Cl₂ in each method, with its modes, in our DFT code (2 atoms): 152 s on 8 vCPUs (AMD EPYC).", "the molecule O₂ in each method, in our DFT code (2 atoms): 66 s on one H200.", "rough r²SCAN relaxations of a search, in our DFT code (162 atoms): 49 s on 8 vCPUs (AMD EPYC).", "r²SCAN relaxation and single point, in our DFT code (162 atoms): 16 s on one H200.", "single points in HSE06, DD-PBE0, HISS, with the search for lower states, in our DFT code (162 atoms): 36 s on one H200.", "HSE06 relaxation and single point, in our DFT code (162 atoms): 24 s on one H200.", "single points in r²SCAN, HSE06, DD-PBE0, HISS, with the search for lower states, in our DFT code (162 atoms): 139 s on one H200.", "single points in HSE06, with the search for lower states, in our DFT code (162 atoms): 37 s on one H200."]}